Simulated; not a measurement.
{"property": "adsorption energy", "adsorbate": "NH2", "adsorbate_name": "amino radical", "adsorbate_formula": "H2N", "surface": "bare WC(0001), ending in W", "series": ["Adsorption of NHx on bare WC(0001), ending in W, changing the number of H", "Adsorption of the radicals CH3, NH2, OH and F on bare WC(0001), ending in W, changing the element", "Adsorption of NH2 on the bare close-packed faces of TiN, TaN and WC, changing the compound"], "definition": "The energy of the slab with one adsorbate, less those of the relaxed clean slab and the free adsorbate, so that a negative one means binding. It has no zero-point, thermal or spin–orbit term.", "method": "Plane-wave PAW DFT, with a dipole correction and Gaussian smearing of 0.2 eV, extrapolated to none. r²SCAN+rVV10 relaxed the slabs at a cutoff of 570 eV with a shifted 2×2 mesh, and their energies are single points with a Γ-centred 3×3 mesh. rev-vdW-DF2, vdW-DF2 and RPBE each relaxed the lowest structure and its references again, with no search of its own (so a looser form may be lower in it) and with the slab scaled to its own lattice, at 510 eV (570 for vdW-DF2). The free adsorbate is in a box, at Γ with 0.01 eV of smearing. The DFT code's cutoffs are the middle of a smooth edge, and its single points have its search for lower electronic states. The slab's runs have no spin, and that with the adsorbate was tested for a magnetic state.", "slab": "The slab was cut from the bulk crystal, with 7 atomic layers, and W outermost on both sides. The lowest 3 are held at the bulk's places. Its cell has 48 W and 36 C, and one adsorbate on one side, which is 1.14 per nm².", "search": "The learned potential PET-MAD with D3 and another learned potential proposed poses from 208 starts and 24 further moves. DFT took a few steps in 10 trials, and went on to relax 6. The search was for the whole molecule, and didn't look for its reactions, whose products may lie much lower. Starts were put in contact, so a barrier may lie between the gas and a structure here.", "known_errors": "Against 5 measured energies of small molecules on RuO₂, IrO₂ and TiN, r²SCAN+rVV10 failed our check. It missed them by 0.47 eV on average (41% of their mean), mostly binding too strongly. The other methods' errors in the energies were 31% in rev-vdW-DF2, 17% in vdW-DF2 and 36% in RPBE. Against the RPA on its own structures, on Cu, Ru, Mo and TiN, r²SCAN+rVV10 bound molecules more strongly by 0.42 eV on average (44%, in 38 cases), and atoms and radicals by 0.45 eV (12%, in 17). rev-vdW-DF2 did so by 21% and 13%. In 70 random cases, two searches that were at least as thorough as this one differed by over 0.05 eV in five (by up to 1.2 eV, or about 50%), and in a sixth only one of them found a minimum with the molecule whole. So a lower structure is missed in a few per cent or more. In 25 cases, 1.3 to 2 times the area moved the energy by 0.02 eV on average (1%), and 0.19 at most. On ten metallic faces two more held layers moved CO's and O's energies by 0.06 eV on average (2%), and by 0.13 at most.", "adsorption_energy_eV": {"r²SCAN+rVV10": -4.0, "rev-vdW-DF2": -3.95, "vdW-DF2": -3.27, "RPBE": -3.23}, "agreement": "The 4 functionals agree on the sign. They span 0.77 eV, or 19% of r²SCAN+rVV10's value.", "lower_product_from_another_start": {"about": "So in r²SCAN+rVV10 the whole adsorbate is at best metastable. The barrier to this wasn't calculated and may be high, and other products may lie lower.", "binding": "It is split into NH (bonded to the surface's W) and H (bonded to the surface's W). Within the adsorbate 1 N–H bond opened.", "energy_from_the_same_zero_eV": {"r²SCAN+rVV10": -5.6, "rev-vdW-DF2": -5.51, "vdW-DF2": -4.73, "RPBE": -4.72}}, "in_r²SCAN+rVV10": {"geometry": {"about": "A bond here is a distance within 0.4 Å of the sum of two covalent radii, or 0.3 Å with H.", "binding": "Its N is bonded to 3 W of the surface, in a hollow with an atom of the next layer beneath it.", "bonds_to_the_surface": {"adsorbate N (which had bonds to 2 H) to surface W (which had 3 C among its neighbours)": {"ang": [2.14, 2.3, 2.34], "bond_index_ICOBI": [0.54, 0.34, 0.3]}}, "height_of_its_lowest_N_over_the_outermost_W_ang": 1.49, "its_most_changed_bonds_free_and_adsorbed_ang": {"N–H": [[1.026, 1.033], [1.026, 1.031]]}, "angles_free_and_adsorbed_deg": {"at its bonded N": [[102.8], [103.4]]}, "largest_move_in_the_slab_but_for_H_ang": {"W": 0.06}, "shortest_distance_to_its_periodic_images_ang": 8.67}, "parts_of_the_energy_eV": {"straining_the_slab": 0.07, "straining_the_adsorbate": 0.01, "joining_the_two_in_those_shapes": -4.08}, "rVV10's_term_within_the_whole_eV": -0.2, "bader_charges_e": {"net_on_the_adsorbate's_atoms": -0.59, "at_its_closest_bonds_before_and_after": {"adsorbate N (which had bonds to 2 H)": [-0.67, -1.38], "surface W (which had 3 C among its neighbours)": [0.72, 0.98]}}, "dipole_of_the_free_adsorbate_debye": 1.77, "work_function_clean_and_covered_eV": [5.17, 4.51], "d_band_centre_of_the_clean_site_from_the_fermi_level_eV": {"W": 0.42}, "moments_muB": {"free_adsorbate": 1.0, "clean_slab": 0.0, "slab_with_the_adsorbate": 0.0, "of_which_on_the_adsorbate_by_hirshfeld": 0.0}, "vibrations": {"about": "Harmonic and unscaled. The slab is fixed. Modes against the surface are rough, and those under 100 cm⁻¹ aren't listed.", "free_per_cm": [3455, 3361, 1531], "adsorbed_per_cm": [3276, 3222, 1496, 708, 543, 491, 435, 328, 142], "change_of_zero_point_energy_on_adsorption_eV": 0.14}, "structure": {"about": "In Å, from the slab's nearest atom, with z along the outward normal.", "cell_ang": [[10.071, 0.0, 0.0], [-5.035, 8.721, 0.0], [0.0, 0.0, 25.0]], "adsorbate": ["N -0.81 1.34 1.46", "H -1.56 1.04 2.09", "H -0.18 1.90 2.07"], "nearest_atoms_of_the_slab": ["W 0.00 0.00 0.00", "W -2.56 1.52 -0.02", "W -0.03 2.97 -0.03", "C -0.86 1.49 -1.38", "W -2.55 -1.44 -0.04", "W 2.52 1.49 -0.03", "W -2.55 4.42 -0.03", "C -0.87 -1.41 -1.39", "C 1.66 0.04 -1.39", "C -3.38 0.04 -1.38"]}}, "as_the_other_functionals_relaxed_it": {"rev-vdW-DF2": {"lattice_longer_by_percent": 0.3, "bond_from_its_N_to_W_ang": 2.14}, "vdW-DF2": {"lattice_longer_by_percent": 2.4, "binding": "Its N is bonded to 2 W of the surface.", "bond_from_its_N_to_W_ang": 2.24}, "RPBE": {"lattice_longer_by_percent": 0.9, "bond_from_its_N_to_W_ang": 2.16}}, "orbital_levels_from_the_vacuum_eV": {"about": "An empty level within 1.2 eV of the vacuum is left out.", "r²SCAN+rVV10": {"free_adsorbate": {"highest_filled": -7.51, "lowest_empty": -3.56}}}, "runs_below": "They are those on the slab with its adsorbate, and any that ran out of memory. The references' had like inputs, and are left out with their warnings. The first steps were stopped after six on purpose, which the DFT code can call a failure.", "run_times": ["relaxations with a learned potential, and not DFT (87 atoms): 18 s on one shared H100.", "search for poses with the learned potential PET-MAD-S 1.6.0 and D3 (87 atoms): 786 s on 16 vCPUs (AMD EPYC).", "r²SCAN+rVV10 first steps from several poses in the DFT code, 4 runs (87 atoms): 62 to 1,087 s each on 8 vCPUs (AMD EPYC, Intel Xeon).", "r²SCAN+rVV10 relaxation, 5 runs (87 atoms): 152 to 263 s each on 8 vCPUs (AMD EPYC, Intel Xeon).", "r²SCAN+rVV10 forces at displaced structures, for vibrations, in the DFT code (87 atoms): 652 s on 8 vCPUs (AMD EPYC).", "r²SCAN+rVV10 single point (87 atoms): 969 s on 16 vCPUs (Intel Xeon).", "r²SCAN+rVV10 single point (87 atoms): 310 s on 8 vCPUs (Intel Xeon).", "rev-vdW-DF2 relaxation, 2 runs (87 atoms): 68 to 74 s each on 8 vCPUs (AMD EPYC, Intel Xeon).", "rev-vdW-DF2 single point, 2 runs (87 atoms): 52 to 61 s each on 8 vCPUs (AMD EPYC).", "vdW-DF2 relaxation, 2 runs (87 atoms): 71 to 674 s each on 8 vCPUs (AMD EPYC, Intel Xeon).", "vdW-DF2 single point, 2 runs (87 atoms): 78 to 159 s each on 8 vCPUs (AMD EPYC, Intel Xeon).", "RPBE relaxation, 2 runs (87 atoms): 50 to 51 s each on 8 vCPUs (AMD EPYC).", "RPBE single point, 2 runs (87 atoms): 48 to 114 s each on 8 vCPUs (AMD EPYC, Intel Xeon)."]}